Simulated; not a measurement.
{"material": "amorphous Ge₂₂Sb₁₄Sn₅Se₅₉", "nominal_atomic_percent": {"Ge": 22.0, "Sb": 14.0, "Se": 59.0, "Sn": 5.0}, "how_its_cells_were_made": "A learned potential (a NEP) cooled 6 melts of about 100 atoms (starting temperature 1200 K) at 0.7 K/ps, under 0.3 GPa, and another, PET-MAD, annealed them. VASP, in r²SCAN+rVV10 without spin, then relaxed each glass's atoms and volume at 0 K. The melts were cooled under a load, which was chosen to bring six trial glasses near their measured densities. So fast a quench leaves more disorder than a real glass has, and the composition may really crystallise or unmix.", "cell": "Number 5 of 6. One cell's values scatter about the glass's.", "atoms_in_the_cell": {"Ge": 22, "Sb": 14, "Se": 59, "Sn": 5}, "structure": {"method": "A learned potential's quench, last relaxed in r²SCAN+rVV10 by our DFT code.", "cubic_cell_side_angstrom": 14.435, "positions_angstrom": {"Ge": [[13.15, 12.42, 9.24], [6.6, 7.94, 9.12], [11.43, 10.62, 11.62], [11.43, 1.27, 0.56], [5.21, 12.86, 7.61], [7.9, 0.46, 5.95], [9.46, 10.39, 0.48], [7.79, 0.91, 9.36], [14.2, 8.04, 4.02], [1.84, 3.52, 1.87], [11.52, 14.26, 11.77], [7.01, 7.03, 5.7], [4.06, 0.11, 6.22], [3.97, 0.56, 10.21], [4.83, 9.31, 11.75], [9.46, 4.09, 0.61], [2.41, 10.2, 14.41], [6.86, 4.24, 9.68], [12.73, 6.65, 7.24], [6.38, 10.43, 4.86], [8.65, 12.16, 3.54], [8.17, 1.48, 12.53]], "Sb": [[6.2, 9.71, 0.63], [4.29, 1.14, 2.18], [12.52, 3.51, 8.32], [12.86, 5.86, 0.11], [2.88, 6.37, 12.02], [11.54, 4.21, 4.36], [4.24, 6.89, 8.25], [13.41, 7.45, 11.21], [7.47, 4.05, 3.75], [11.33, 1.95, 6.17], [0.85, 11.1, 2.91], [13.68, 2.74, 3.04], [5.67, 2.73, 0.06], [2.66, 2.24, 7.15]], "Se": [[3.18, 4.36, 14.16], [1.47, 8.04, 13.87], [8.79, 6.15, 4.43], [1.89, 1.11, 1.03], [2.99, 8.61, 10.41], [0.85, 11.88, 0.23], [13.71, 11.13, 11.2], [1.4, 9.2, 5.19], [9.7, 2.91, 2.9], [3.61, 3.2, 3.59], [7.17, 14.13, 11.38], [2.81, 13.28, 4.6], [4.33, 12.66, 9.78], [5.57, 8.29, 4.24], [7.73, 11.16, 13.53], [10.39, 1.91, 11.76], [5.6, 7.71, 13.33], [7.81, 6.43, 10.45], [5.72, 5.29, 6.57], [7.63, 13.27, 7.75], [10.63, 8.79, 10.37], [12.65, 0.44, 2.58], [13.16, 12.32, 4.67], [11.36, 11.7, 8.01], [11.49, 9.63, 13.84], [8.81, 2.56, 6.64], [10.7, 6.18, 1.41], [8.73, 10.52, 5.26], [6.29, 12.07, 3.11], [5.46, 1.77, 8.82], [1.85, 1.28, 9.42], [3.15, 9.7, 2.19], [8.39, 8.67, 1.66], [13.3, 3.28, 0.42], [0.47, 6.02, 3.01], [11.62, 5.65, 12.12], [0.3, 1.54, 6.13], [13.47, 9.39, 2.23], [4.27, 4.9, 9.86], [0.86, 12.11, 8.11], [4.09, 11.2, 13.01], [14.04, 4.77, 6.58], [7.8, 1.06, 0.39], [12.08, 7.84, 5.27], [5.84, 1.18, 5.02], [7.42, 3.7, 12.1], [9.97, 12.47, 11.45], [0.61, 5.37, 11.23], [10.3, 12.13, 1.85], [9.47, 14.21, 4.36], [6.54, 10.02, 10.27], [8.13, 8.33, 7.33], [12.73, 14.05, 13.75], [10.9, 5.59, 8.28], [12.97, 0.24, 9.91], [13.96, 8.08, 8.66], [6.98, 4.87, 1.27], [4.91, 10.68, 6.71], [3.98, 0.74, 12.55]], "Sn": [[0.59, 13.45, 5.9], [2.77, 6.92, 1.64], [1.78, 2.28, 12.93], [9.59, 7.57, 12.58], [13.39, 10.28, 6.64]]}}, "density": {"method": "The volume that VASP's r²SCAN+rVV10 gave after the learned potential's quench.", "known_error": "It was about 4% under the measured density in 32 chalcogenide glasses and films.", "g_per_cm3": 4.72}, "thermal_conductivity": {"method": "Calculated by the harmonic theory of Allen and Feldman, in r²SCAN+rVV10 without spin, by our plane-wave PAW DFT code. That relaxed the cell's atoms again at its volume, to 0.003 eV/Å, and found its force constants by perturbation theory, at 300 eV and Γ. They were interpolated to 4×4×4 wavevectors, with the long-ranged forces of the Born charges. A mode's diffusivity sums its couplings to the others by the heat flux, and we gave that sum's delta function a Gaussian's standard deviation of 0.38 meV, which is four spacings of the lower half of the modes. The modes have Bose–Einstein statistics, and the structure is frozen at every temperature. Anharmonicity, the long free paths of sound waves, any electrons' heat and a film's interfaces are left out.", "known_error": "It usually reads low, and it failed its check on changes. For about 35 chalcogenide glasses and films at room temperature, it gave a median of about 0.75 of the measured value, and 0.6 to 1.15 for eight in ten. Most bulk selenides read about 0.7, as did Ge₂Sb₂Te₅, the best-measured film, while one laboratory's films and two Te-rich glasses mostly read high. It followed the changes among bulk Ge–Ga–Se glasses, but among like tellurides it did worse than assuming none. Other temperatures are unchecked, and many such glasses soften or crystallise below 600 K.", "at_300_k_w_per_m_k": 0.156, "along_x_y_and_z_at_300_k_w_per_m_k": [0.132, 0.141, 0.193], "by_temperature_w_per_m_k": {"100 K": 0.141, "150 K": 0.149, "200 K": 0.153, "250 K": 0.155, "300 K": 0.156, "400 K": 0.157, "500 K": 0.157, "600 K": 0.157}}, "dielectric_response": {"method": "Perturbation theory in r²SCAN+rVV10 by our DFT code, on one shifted k-point, with the ions' part from the harmonic modes at Γ. One soft mode can dominate that part in a cell.", "known_error": "These weren't checked against measurements, and defect levels in a quenched cell's gap can inflate them. In 99 chalcogenide cells the electronic constant was a median 6% above that of a method in VASP, and the static one 9%.", "electronic_dielectric_constant": 8.81, "static_dielectric_constant": 17.1, "mean_born_charges_e": {"Ge": 2.41, "Sb": 2.5, "Se": -1.72, "Sn": 2.74}}, "run_times": ["r²SCAN+rVV10 relaxation, perturbation theory with a field and Allen–Feldman sums in our DFT code (100 atoms): 1,013 s on 16 vCPUs (AMD EPYC)."]}